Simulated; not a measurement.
{"formula": "ErPO4", "space_group": "I4_1/amd", "property": "band gap", "method": {"name": "HSE06, without phonons or spin–orbit coupling", "program": "our DFT code"}, "notes": ["Real 4f levels can lie within the gap, and absorb light below it.", "The remaining notes are on the crystal's structure and ground state.", "Er is calculated as trivalent, with its 4f electrons held in the core, so their moment and levels are left out. Its PAW file is pslibrary's, regenerated with an added f projector that was set by agreement with VASP."], "caution": "The crystal's structure or ground state is in some doubt; see the notes after the results.", "values": {"band_gap_eV": 8.09, "gap_type": "direct", "valence_top_at": "Γ", "conduction_bottom_at": "Γ", "least_direct_gap_eV": 8.09}, "structure": {"origin_choice": 2, "cell": {"a": 6.835, "c": 5.971}, "sites": [["Er", "4a", 0, 0.75, 0.125], ["P", "4b", 0, 0.25, 0.375], ["O", "16h", 0, 0.0741, 0.2138]], "relaxed_in": "r²SCAN", "starting_structure": "a measured one from the Crystallography Open Database"}, "ground_state": {"method": "r²SCAN", "program": "our DFT code", "energy_above_hull_meV_per_atom": 0, "band_gap_eV": 6.94, "magnetic_order_without_4f_moments": "none"}, "notes_on_the_results": {"notes": ["The remaining notes are on the crystal's structure and ground state.", "Learned potentials relaxed some other structures of this formula and put them higher, and DFT didn't calculate them, so one may still be lower."], "on_the_method": {"known_error": "In our tests on 19 crystals other than halides to which it gave over 6 eV, HSE06 missed the measured gap, mostly an edge of absorption, by 0.65 eV on average, and was usually too narrow."}}, "run_times": {"this_property": ["Our DFT code, HSE06 single point with band energies (12 atoms, 32 k-points, bands at 1 k-point): 19 s on 16 vCPUs (AMD EPYC)."]}}